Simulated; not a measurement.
{"formula": "ThNi2H2", "space_group": "P6/mmm", "property": "electron–phonon coupling and superconductivity", "method": {"name": "Harmonic phonons and their coupling to the electrons by linear response in PBEsol, with spin–orbit coupling, and then the isotropic Eliashberg equations, with an assumed μ* of 0.13, the conventional value (arXiv:cond-mat/9604124), which we take at the phonons' root mean square energy", "program": "dft", "known_error": "In our tests on 11 heavy superconductors it gave 0.4 to 3.4 times the measured transition temperatures, and typically 0.8 times."}, "notes": ["The mesh of phonons stands for a supercell 13 Å wide. The electrons' smearing of 0.4 eV, with which the phonons were calculated, can hide a weak charge-density wave. For the sums over the Fermi surface, the phonons and their coupling were interpolated onto a much denser mesh.", "Spin fluctuations are left out, and if they are strong here they would lower the transition, or remove it.", "In our test, V and two compounds of Ni got three to five times their measured transitions, and other crystals that are rich in V, Cr or Ni may too.", "Our own script gets the gap at 0 K, which is Δ and not 2Δ, from the isotropic transition by Mitrović's fit, the coherence length from that gap, and the penetration depth from λ and the plasma energy, as means over directions for a crystal without defects.", "It's in PBEsol since we don't run r²SCAN's linear response with spin–orbit coupling."], "caution": "Some of these results are doubtful; see the notes after them.", "structure": {"cell": {"a": 4.325, "c": 3.486}, "sites": [["Th", "1a", 0, 0, 0], ["Ni", "2d", "1/3", "2/3", 0.5], ["H", "2c", "1/3", "2/3", 0]], "relaxed_in": "r²SCAN", "starting_structure": "a calculated one from the Materials Project"}, "values": {"electron_phonon_coupling_lambda": 0.46, "lambda_by_the_element_that_moves": {"Th": 0.18, "Ni": 0.19, "H": 0.09}, "three_lowest_branches_share_of_lambda_percent": 46, "most_strongly_coupled_share_of_the_zone_that_gives_half_of_lambda_percent": 45, "superconducting_temperature_K": 0.7, "superconducting_temperature_at_other_mu_star_K": {"0.10": 1.3, "0.16": 0.35}, "superconducting_temperature_anisotropic_K": 0.81, "superconducting_temperature_by_mcmillans_formula_K": 0.97, "superconducting_temperature_by_allen_and_dynes_formula_K": 0.99, "superconducting_gap_meV": 0.11, "london_penetration_depth_nm": 47, "coherence_length_nm": 660, "sommerfeld_coefficient_with_phonon_enhancement_mJ_per_K2_per_mol_of_formula_units": 7.7, "states_of_both_spins_at_fermi_level_per_eV_per_atom": 0.45, "plasma_energy_eV": 5.1, "root_mean_square_fermi_speed_1e6_m_per_s": 0.49, "coupling_weighted_logarithmic_mean_phonon_energy_meV": 17, "coupling_weighted_root_mean_square_phonon_energy_meV": 51, "lambda_times_mean_square_phonon_energy_meV2": 1200, "phonon_energy_below_which_half_of_lambda_lies_meV": 12, "highest_phonon_energy_meV": 130}, "ground_state": {"method": "r²SCAN", "program": "dft", "energy_above_hull_meV_per_atom": 78, "magnetic_order": "none"}, "notes_on_the_results": {"notes": ["The values aren't for the structure given, but for the one to which it relaxes again in PBEsol without spin–orbit coupling, where its volume is 2.4% smaller.", "The anisotropic transition temperature is from equations that let the gap vary over the Fermi surface, and follow the density of states away from the Fermi level. At a quarter of that temperature, the middle 90% of the states at the Fermi level have gaps of 0.090 to 0.144 meV, a spread of 46% of their mean. With a transition under 1 K, that spread is unsure, and isn't among the values.", "With an eighth of the points on the mesh for the Fermi surface, λ comes out within 1%, and the transition within 0.1 K. The full mesh's density of states is within 3% of the converged one. The phonons' own mesh wasn't refined. At q = (0.5, 0, 0) and q = (0.5, 0, 0.5) in the reciprocal axes of the cell that is given, where a distortion would double the primitive cell, the phonons are merely interpolated, so an instability there could be missed.", "What hydrogen's large zero-point motion does beyond harmonic phonons is left out, which can make the transition several times too high."]}, "run_times": {"this_property": ["PBEsol single point, 2 runs (5 atoms): 4 s (189 k-points) and 7 s (2,016 k-points) on 4 vCPUs (Intel Xeon).", "PBEsol relaxation (5 atoms, 891 k-points, 5 steps): 8 s on 4 vCPUs (Intel Xeon).", "PBEsol+SOC DFPT electron–phonon coupling with its ground state, Boltzmann resistivity and Eliashberg equations (5 atoms, 972 k-points, 36-point q-mesh, 18,432-point fine k- and q-mesh): 31 min on 60 vCPUs (AMD EPYC).", "Together these used 31 vCPU-hours."]}}